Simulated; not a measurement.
{"formula": "Na2CoO3", "space_group": "C2/m", "property": "magnetocrystalline anisotropy and orbital moments", "method": {"name": "r²SCAN with spin–orbit coupling, by second variation with a local stand-in for r²SCAN's exchange–correlation kernel in the spins' response", "program": "dft", "known_error": "Our tests hardly cover such a crystal, and so don't give its error."}, "notes": ["Orbital moments are means over a site's atoms, within atomic spheres, in second variation, and positive where parallel to the atom's spin.", "The finest k-mesh has 1,080 points, with 76 empty bands and a smearing of 0.05 eV.", "The anisotropy is for 0 K, and includes the dipolar energy. We haven't tested the orbital moments against measurements.", "An element's sites are numbered as they come in the structure.", "The remaining notes are on the crystal's structure and ground state.", "In our tests on oxides, the gap in r²SCAN with a U missed measured ones by 0.5 eV on average, and was about as often too wide as too narrow.", "r²SCAN+U can choose the wrong magnetic order, or give one to a crystal that really has none."], "caution": "Some of these results are doubtful; see the notes after them.", "values": {"anisotropy_constant_MJ_per_m3": 0.34, "anisotropy_energy_meV_per_magnetic_atom": 0.13, "easy_axis": "[1 0 −0.53]", "hard_axis": "[0.82 0 1]", "direction_is_clear_of_the_known_error": null, "orbital_moments_μB": {"spins along [1 0 −0.53]": {"Co": -0.004, "O2": 0.004}, "spins along b": {"Co": 0.042, "O2": 0.001}}}, "structure": {"cell": {"a": 5.151, "b": 8.874, "c": 5.576, "beta": 108.92}, "sites": [["Na", "2a", 0, 0, 0], ["Na", "2d", 0, 0.5, 0.5], ["Na", "4g", 0, 0.344, 0], ["Co", "4h", 0, 0.1711, 0.5], ["O", "4i", 0.1894, 0, 0.6973], ["O", "8j", 0.2502, 0.1916, 0.3008]], "relaxed_in": "r²SCAN+U (U = 2.3 eV on Co)", "starting_structure": "a calculated one from the Alexandria database"}, "ground_state": {"method": "r²SCAN+U", "program": "dft", "energy_above_hull_meV_per_atom": 43, "magnetic_order": "antiferromagnetic"}, "notes_on_the_results": {"notes": ["In the calculated order, spins are opposed in all of the Co–Co pairs at 2.93 Å and in all at 3.04 Å. The real crystal's pattern can be another.", "These values may be far off, even in sign, since it is an insulator whose Co has 3 of one spin's d orbitals, and 2 of the other's, over 80% full.", "Spin–orbit coupling is added to the collinear state by second variation. In r²SCAN the spin moments within atomic spheres are Co ±0.81, O2 ±0.12 μB. This calculation leaves out the U, so its moments and gap differ from the ground state's. Without spin–orbit coupling, and on a rough k-mesh, the gap is about 0.6 eV.", "The easiest direction comes out as [1 0 −0.53]. Spins along b cost 0.129 meV per magnetic atom more, and along [0.82 0 1], the hardest, 0.310. The barrier between the first two is K = 0.344 MJ/m³, to within about 0.017 from the k-points and their smearing. In our tests on insulators semilocal functionals have missed by as much as this K, so which direction is easiest is in some doubt.", "In meV per magnetic atom, the energy along b less that along [1 0 −0.53] is made of +0.137 from spin–orbit coupling in second variation and −0.007 from the dipolar fields of every atom's moment, an anion's too (without a sample's shape). Half the change in each element's spin–orbit energy is Na +0.000, Co +0.119, O +0.003. That splits what two elements cause together equally between them, and would add up to the first part if second order were exact.", "The DFT code's own check of how the spins respond is poor here, so second variation may be far off a self-consistent result."]}, "run_times": {"this_property": ["r²SCAN single point with force-theorem magnetic anisotropy (12 atoms, 84 k-points, spin-polarised): 2.4 min on 4 vCPUs (Intel Xeon).", "r²SCAN single point with force-theorem magnetic anisotropy, 2 runs (12 atoms, 135 k-points, spin-polarised): 49 s and 3.1 min (1,080-point k-mesh for the non-self-consistent bands) on 16 vCPUs (Intel Xeon).", "pymatgen, Ewald sums of magnetic dipoles: 2 s on 4 vCPUs (Intel Xeon).", "Together these used 72 vCPU-minutes."]}}